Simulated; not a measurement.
{"formula": "CsLaHgS3", "space_group": "Cmcm", "property": "relaxed structure and formation energy", "method": {"name": "r²SCAN+rVV10", "program": "dft"}, "notes": ["A learned potential took the relaxation's first steps, and DFT finished it. No distortion of lower symmetry was looked for, except any that an order of spins or orbitals brings, so the crystal may be unstable against one.", "The values with spin–orbit coupling rest on a further run, with no atom moved. All the others leave it out.", "The hull is built from a list of measured and predicted phases of these elements, in the same method. Most of those were relaxed by a learned potential and then loosely by DFT, which in a few left the potential's cell as it was.", "A label such as S1 counts that element's sites, in the structure's order.", "Our list of phases has no other structure of this formula, so none was compared.", "The gap in r²SCAN+rVV10 is typically 20 to 30% too narrow, by our tests."], "structure": {"cell": {"a": 4.309, "b": 15.192, "c": 11.081}, "sites": [["Cs", "4c", 0, 0.2625, 0.25], ["La", "4a", 0, 0, 0], ["Hg", "4c", 0, 0.5502, 0.25], ["S", "4c", 0, 0.9437, 0.25], ["S", "8f", 0, 0.3762, 0.5503]], "relaxed_in": "r²SCAN+rVV10", "before_relaxation": {"source": "a calculated one from the Open Quantum Materials Database", "space_group": "Cmcm", "cell": {"a": 4.336, "b": 15.727, "c": 11.173}, "sites": [["Cs", "4c", 0, 0.2588, 0.25], ["La", "4a", 0, 0, 0], ["Hg", "4c", 0, 0.5423, 0.25], ["S", "4c", 0, 0.9403, 0.25], ["S", "8f", 0, 0.3814, 0.5522]]}}, "values": {"formation_energy_eV_per_atom": -1.564, "energy_above_hull_meV_per_atom": 4, "cohesive_energy_eV_per_atom": 4.06, "band_gap_eV": 2.32, "gap_is_direct": true, "least_direct_gap_eV": 2.32, "density_g_per_cm3": 5.21, "volume_Å3_per_atom": 30.23, "magnetic_order": "none", "formation_energy_with_spin_orbit_eV_per_atom": -1.572, "band_gap_with_spin_orbit_eV": 2.29, "least_direct_gap_with_spin_orbit_eV": 2.29, "dimensions_of_bonding": 3, "is_polar": false, "nearest_neighbours_Å": {"Hg–S": 2.48, "La–S": 2.9, "Cs–S": 3.5}, "neighbours": {"Cs": "8 S (2 at 3.50, 4 at 3.74 and 2 at 3.75 Å)", "La": "6 S (2 at 2.90 and 4 at 2.91 Å) [LaS₆ octahedron, angles 85 to 95°]", "Hg": "4 S (2 at 2.48 and 2 at 2.69 Å) [HgS₄ tetrahedron, angles 106 to 126°]", "S1": "2 Hg at 2.69 Å, 2 La at 2.90 Å and 2 Cs at 3.50 Å", "S2": "1 Hg at 2.48 Å, 2 La at 2.91 Å and 3 Cs (2 at 3.74 and 1 at 3.75 Å)"}, "shortest_distances_of_other_pairs_Å": {"La–Hg": 3.59, "Cs–Hg": 3.88}, "lowest_mixture_of_other_formulas": [{"formula": "Cs2Hg3S4", "space_group": "Ibam", "share_of_atoms": 0.5, "formation_energy_eV_per_atom": -0.75, "structure_is_from": "the Materials Project"}, {"formula": "La2S3", "space_group": "Pnma", "share_of_atoms": 0.278, "formation_energy_eV_per_atom": -2.538, "structure_is_from": "the Materials Project"}, {"formula": "CsLaS2", "space_group": "R-3m", "share_of_atoms": 0.222, "formation_energy_eV_per_atom": -2.194, "structure_is_from": "the Materials Project"}], "energy_above_that_mixture_meV_per_atom": 4}, "notes_on_the_results": {"notes": ["Through its 6 S, La shares edges with 2 La and 4 Hg, and corners with 2 La (La–S–La 146°). Through its 4 S, Hg shares edges with 4 La, and corners with 2 Hg (Hg–S–Hg 106°). That count leaves out Cs.", "The formation energy is relative to bcc Cs, double hcp La, solid Hg and orthorhombic S₈.", "No moments survive from a start with parallel spins.", "The band gap is direct, at Γ."], "on_the_method": {"known_error": "On compounds with a large volume per atom in our tests, it missed measured formation enthalpies by 0.06 eV per atom and volumes by 1.7% on average. Its competing phases and elements may have used any of our builds. Put on one zero, their energies agreed within 0.13 meV per atom in nine of ten, but about one magnetic run in fifty ended in another state."}}, "run_times": {"relaxation_and_ground_state": ["The learned potential PET-MAD, first guess at the structure, which DFT may not use (12 atoms): 10 s on 4 vCPUs (AMD EPYC).", "r²SCAN+rVV10 single point, 3 runs (12 atoms): from 10 s (24 k-points) to 24 s (120 k-points) on 4 vCPUs, summing to 47 s.", "r²SCAN+rVV10 relaxation (12 atoms, 24 k-points, 7 steps): 41 s on 4 vCPUs (Intel Xeon).", "r²SCAN+rVV10 single point with band energies (12 atoms, 24 k-points, bands at 52 k-points): 10 s on 16 vCPUs (Intel Xeon).", "r²SCAN+rVV10 single point with band energies (12 atoms, 24 k-points, bands at 4 k-points): 17 s on 4 vCPUs (Intel Xeon).", "r²SCAN+rVV10+SOC single point with band energies (12 atoms, 24 k-points, bands at 9 k-points): 14 s on 16 vCPUs (Intel Xeon).", "Together these used 14 vCPU-minutes."]}}